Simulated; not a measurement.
{"material": "amorphous SiO₂/largely crystalline HfO₂ with an oxide layer of 75% Dy and 25% Ca", "family": "dipole layers between amorphous silica and largely crystalline hafnia", "design": {"dopant": "Ca", "codopant": "Dy", "share": 75}, "added_cations_1e14_per_cm2": {"Ca": 1.81, "Dy": 5.44}, "method": "Learned potentials made this structure. NEP89 quenched the two films, and PET-MAD relaxed them, and then, with every mass set to 25 u, melted the middle of the stack at 5000 K, held it at 3200 K for 4.5 ps, cooled it to 1400 K in 9 ps and then to 100 K, and relaxed it. r²SCAN in our DFT code at 500 eV (PAW, Γ point, dipole correction) then relaxed it for up to 12 steps, towards 0.12 eV/Å. Atoms tagged 0 stayed where the potentials put them, and those tagged 2 moved as one body. The undoped stacks' and crystalline oxides' values were calculated beforehand in our DFT code, with the same PAW files. A threshold shift is the vacuum step of a blank, which is the same stack with a layer of HfO₂, less this stack's. The learned potential is poor for open 4f shells, so it melted Y in place of Dy, and only the DFT relaxation tells the two apart. There Dy is trivalent, with its 4f electrons held in the core, so their levels are left out of the gap.", "check_against_measurements": "This method missed its check: for six elements, differences between mean shifts were 0.32 V off, where 0.25 was allowed and predicting no change gives 0.44. That supports a large change's direction, and not its size. The other quantities are unchecked. No measured shift was compared for Ca. Measured with Dy alone, in other stacks: about −0.25 V from a 1 nm cap, of which an unknown share reached the interface (Van Elshocht et al., Journal of Vacuum Science and Technology B 27, 209, 2009).", "limits": "There is no silicon channel, gate metal or fixed charge, and the layer was put at the interface by hand. The potentials have no explicit long-range electrostatics. PET-MAD's energies favour large dipoles more than r²SCAN's do, so it probably exaggerates differences between layers. The slab's free faces can set its gap. The melt's height is fixed by an assumed volume for each oxide, which the added thickness mostly repeats.", "note": "This is one small glass. Its step scatters from glass to glass by 0.6 to 1.2 V, depending on the layer, so only the mean of many is a prediction. A state's shares are as our DFT code divides it among the atoms, and another division would give other shares.", "caution": "Some of these results are doubtful; see the notes after them.", "zero_of_the_shifts": "The blank only adds HfO₂ to HfO₂, which should shift nothing, yet its vacuum step lies 0.26 ± 0.05 V from that of the stack with no layer, for an unknown cause. So the zero of these shifts is unsure by about that much, and those from the blank were mostly more negative than the measured ones.", "threshold_shift_of_all_cells_V": {"mean": -0.595, "standard_error": 0.078, "cells": 128, "mean_from_the_stack_with_no_layer": -0.33}, "r2SCAN": {"vacuum_step_hafnia_less_silica_eV": -0.262, "slab_gap_eV": 4.28, "highest_filled_state_shares": {"O": 0.95, "Si": 0.0, "Hf": 0.05, "Dy": 0.0, "Ca": 0.0}, "lowest_empty_state_shares": {"O": 0.63, "Si": 0.11, "Hf": 0.17, "Dy": 0.07, "Ca": 0.02}, "threshold_shift_V": -1.028, "largest_force_left_eV_per_angstrom": 0.083, "dopants": {"Ca": {"effective_coordination_number": 4.89, "oxygen_bond_angstrom": 2.274, "share_of_its_oxygens_on_Si": 0.1, "share_of_its_oxygens_on_Hf": 0.9}, "Dy": {"effective_coordination_number": 5.11, "oxygen_bond_angstrom": 2.254, "share_of_its_oxygens_on_Si": 0.46, "share_of_its_oxygens_on_Hf": 0.62}}, "Si_O_Si_bridges": 43, "oxygens_on_one_Si": 10, "O_O_bonds": 0}, "structure_from_the_learned_potentials": {"cell_angstrom": [10.5, 10.5, 29.0], "elements": "O Si O Si O O O Si Si Si Si O O O O O O O Si O O O O O O O O Si Si O O O Si Si Si Si O O O O O Si O Si Si O O Si O O O Si Si Si O O Si O O O O O O O O O O Si Si O O Si O O O Hf Hf O O O O Hf Hf O O Hf O O O Hf Hf O Hf O O O O O O Hf Hf Hf O Hf Hf O O O O O O O O O Hf Hf Hf O O O O Hf Hf O O O Hf O O Hf O Hf Hf O Hf O O O O Hf O O O O Dy O O Dy O O O O Dy O O Dy O Ca Ca Dy Dy O O", "tags": "0001110010001000011100110010001011000011000011100001111111001111101111101221112211222212211111211122221112111111111222212222221111212121221222221111111111111111111", "positions_angstrom": [[5.39, 8.342, 5.833], [2.246, 3.444, 5.917], [2.34, 6.485, 7.901], [2.262, 8.864, 11.474], [9.148, 5.227, 10.658], [5.95, 9.125, 17.634], [1.194, 2.421, 5.199], [0.856, 8.887, 6.415], [7.858, 4.426, 10.108], [4.861, 2.137, 6.531], [2.404, 6.354, 6.272], [0.125, 1.775, 7.524], [9.418, 9.644, 10.66], [1.341, 10.381, 5.978], [5.27, 7.155, 8.148], [6.27, 3.005, 6.543], [5.158, 4.375, 8.392], [3.377, 3.79, 10.193], [1.801, 1.199, 11.175], [3.937, 6.122, 11.085], [3.773, 2.955, 5.624], [7.704, 4.504, 8.427], [9.192, 9.943, 13.442], [3.072, 4.436, 12.874], [3.962, 6.274, 5.903], [1.108, 8.76, 8.013], [2.341, 7.881, 10.22], [6.443, 4.4, 7.396], [5.823, 9.786, 6.446], [7.312, 9.922, 5.858], [7.204, 0.349, 10.109], [1.628, 7.661, 5.677], [6.714, 5.606, 12.746], [6.918, 1.746, 10.842], [0.986, 2.712, 8.504], [5.941, 8.342, 9.004], [6.418, 5.698, 6.404], [5.719, 9.681, 8.075], [2.568, 10.305, 10.871], [0.853, 8.874, 12.255], [4.353, 1.982, 8.082], [0.433, 1.247, 6.021], [5.031, 0.62, 5.973], [8.786, 10.09, 6.41], [10.11, 9.972, 12.12], [5.179, 8.388, 10.432], [3.506, 8.369, 12.454], [1.553, 7.498, 8.914], [9.752, 8.802, 6.147], [9.444, 0.815, 5.559], [1.853, 4.984, 5.582], [2.919, 4.886, 11.354], [0.122, 5.251, 10.037], [4.665, 7.44, 11.637], [0.358, 0.928, 11.92], [2.713, 1.921, 12.255], [5.204, 8.326, 16.317], [5.449, 2.404, 10.41], [0.121, 3.906, 9.151], [8.699, 10.322, 8.026], [7.538, 8.344, 9.319], [6.725, 4.997, 11.159], [5.745, 4.634, 13.634], [0.213, 6.674, 9.289], [1.574, 1.851, 9.725], [2.088, 3.343, 7.516], [1.341, 5.211, 11.1], [8.284, 9.797, 9.505], [4.526, 3.14, 9.243], [8.025, 2.83, 10.388], [6.764, 1.552, 12.423], [5.295, 6.881, 6.547], [1.331, 0.201, 14.956], [7.862, 0.458, 23.797], [7.534, 9.208, 21.983], [5.131, 5.898, 19.722], [7.75, 0.086, 17.545], [0.975, 7.739, 19.9], [10.303, 0.463, 23.746], [5.005, 9.214, 21.787], [6.807, 5.795, 18.492], [2.27, 3.956, 18.415], [1.172, 3.958, 22.272], [2.611, 3.956, 23.799], [5.052, 7.462, 23.745], [9.008, 5.708, 23.372], [9.155, 6.264, 16.883], [7.862, 3.958, 23.801], [2.285, 2.208, 21.984], [9.659, 2.831, 16.577], [7.724, 7.337, 17.468], [9.321, 0.894, 16.344], [7.032, 3.876, 17.95], [6.319, 0.358, 20.157], [2.612, 0.457, 23.798], [3.315, 5.219, 19.45], [8.917, 3.283, 18.57], [0.889, 0.484, 20.083], [7.534, 2.209, 21.985], [3.756, 5.707, 23.373], [3.757, 9.206, 23.372], [6.422, 3.959, 22.273], [1.067, 3.743, 20.079], [10.242, 9.274, 19.558], [10.229, 2.212, 19.686], [2.284, 9.208, 21.984], [5.323, 3.976, 16.844], [9.07, 0.619, 19.014], [5.497, 9.043, 14.899], [8.466, 8.668, 18.779], [0.809, 2.456, 17.849], [2.345, 5.334, 16.938], [3.813, 0.211, 19.587], [4.005, 7.642, 19.022], [5.006, 1.893, 19.693], [1.171, 0.458, 22.273], [9.008, 2.208, 23.374], [10.303, 3.963, 23.742], [10.257, 2.215, 21.788], [5.938, 6.882, 16.294], [7.863, 7.458, 23.798], [1.172, 7.458, 22.27], [9.007, 9.208, 23.373], [2.612, 7.456, 23.796], [10.256, 9.217, 21.787], [10.255, 5.717, 21.787], [5.108, 9.199, 19.675], [0.314, 7.74, 15.048], [8.26, 9.059, 16.182], [4.954, 1.912, 16.212], [2.284, 5.706, 21.984], [10.342, 9.516, 15.63], [6.421, 7.458, 22.272], [3.775, 0.407, 16.551], [6.421, 0.457, 22.272], [4.849, 0.986, 14.171], [7.534, 5.707, 21.986], [10.303, 7.463, 23.743], [6.223, 7.553, 20.254], [3.757, 2.207, 23.374], [5.007, 2.214, 21.79], [5.052, 3.962, 23.745], [5.053, 0.459, 23.744], [5.005, 5.716, 21.789], [6.961, 10.459, 14.089], [6.298, 1.861, 18.097], [5.918, 3.87, 19.982], [9.702, 5.857, 14.879], [3.719, 3.096, 15.037], [6.763, 0.961, 15.916], [3.575, 8.125, 16.301], [0.109, 3.8, 15.141], [4.702, 2.747, 12.894], [8.128, 5.867, 13.421], [5.88, 7.054, 12.612], [3.373, 9.893, 14.694], [3.606, 2.51, 18.313], [2.19, 0.573, 18.059], [1.662, 2.556, 14.148], [4.317, 5.163, 15.438], [2.124, 7.318, 17.999], [0.669, 9.256, 17.61], [7.976, 3.757, 16.202]]}, "structure_after_r2SCAN": {"cell_angstrom": [10.5, 10.5, 29.0], "elements": "O Si O Si O O O Si Si Si Si O O O O O O O Si O O O O O O O O Si Si O O O Si Si Si Si O O O O O Si O Si Si O O Si O O O Si Si Si O O Si O O O O O O O O O O Si Si O O Si O O O Hf Hf O O O O Hf Hf O O Hf O O O Hf Hf O Hf O O O O O O Hf Hf Hf O Hf Hf O O O O O O O O O Hf Hf Hf O O O O Hf Hf O O O Hf O O Hf O Hf Hf O Hf O O O O Hf O O O O Dy O O Dy O O O O Dy O O Dy O Ca Ca Dy Dy O O", "tags": "0001110010001000011100110010001011000011000011100001111111001111101111101221112211222212211111211122221112111111111222212222221111212121221222221111111111111111111", "positions_angstrom": [[5.39, 8.342, 5.833], [2.246, 3.444, 5.917], [2.34, 6.485, 7.901], [2.354, 8.883, 11.406], [9.166, 5.176, 10.669], [5.888, 8.798, 17.272], [1.194, 2.421, 5.199], [0.856, 8.887, 6.415], [7.899, 4.358, 10.083], [4.861, 2.137, 6.531], [2.404, 6.354, 6.272], [0.125, 1.775, 7.524], [9.498, 9.51, 10.532], [1.341, 10.381, 5.978], [5.27, 7.155, 8.148], [6.27, 3.005, 6.543], [5.158, 4.375, 8.392], [3.426, 3.718, 10.222], [1.767, 1.239, 11.167], [3.902, 6.119, 10.829], [3.773, 2.955, 5.624], [7.704, 4.504, 8.427], [9.2, 9.73, 13.272], [3.298, 4.64, 12.873], [3.962, 6.274, 5.903], [1.108, 8.76, 8.013], [2.467, 8.046, 10.066], [6.443, 4.4, 7.396], [5.823, 9.786, 6.446], [7.312, 9.922, 5.858], [7.253, 0.258, 10.142], [1.628, 7.661, 5.677], [6.718, 5.414, 12.689], [6.98, 1.695, 10.812], [0.986, 2.712, 8.504], [5.941, 8.342, 9.004], [6.418, 5.698, 6.404], [5.719, 9.681, 8.075], [2.714, 10.406, 11.078], [0.919, 8.788, 12.115], [4.353, 1.982, 8.082], [0.433, 1.247, 6.021], [5.031, 0.62, 5.973], [8.786, 10.09, 6.41], [10.151, 9.841, 11.992], [5.258, 8.366, 10.465], [3.523, 8.241, 12.374], [1.553, 7.498, 8.914], [9.752, 8.802, 6.147], [9.444, 0.815, 5.559], [1.853, 4.984, 5.582], [2.985, 4.874, 11.337], [0.154, 5.216, 10.091], [4.676, 7.317, 11.561], [0.333, 0.827, 11.842], [2.514, 2.192, 12.177], [5.184, 8.005, 15.952], [5.517, 2.34, 10.343], [0.121, 3.906, 9.151], [8.699, 10.322, 8.026], [7.548, 8.294, 9.243], [6.722, 4.877, 11.082], [5.836, 4.361, 13.541], [0.267, 6.671, 9.401], [1.573, 1.775, 9.667], [2.088, 3.343, 7.516], [1.376, 5.117, 11.145], [8.306, 9.727, 9.471], [4.568, 3.12, 9.243], [8.096, 2.754, 10.317], [6.8, 1.522, 12.382], [5.295, 6.881, 6.547], [1.299, -0.05, 14.754], [7.799, 0.129, 23.377], [7.471, 8.879, 21.563], [5.069, 5.572, 19.304], [7.658, -0.24, 17.25], [0.902, 7.406, 19.498], [10.24, 0.134, 23.326], [4.942, 8.885, 21.367], [6.809, 5.513, 18.132], [2.192, 3.644, 17.994], [1.108, 3.628, 21.852], [2.548, 3.627, 23.378], [4.989, 7.133, 23.325], [8.944, 5.379, 22.952], [9.182, 5.938, 16.51], [7.799, 3.628, 23.381], [2.221, 1.878, 21.564], [9.509, 2.545, 16.221], [7.718, 7.004, 17.062], [9.21, 0.6, 16.017], [6.949, 3.585, 17.621], [6.243, 0.012, 19.711], [2.549, 0.128, 23.378], [3.26, 4.879, 19.014], [8.857, 2.992, 18.205], [0.828, 0.162, 19.677], [7.471, 1.88, 21.565], [3.693, 5.378, 22.953], [3.694, 8.877, 22.952], [6.358, 3.63, 21.853], [1.022, 3.415, 19.659], [10.171, 8.95, 19.188], [10.178, 1.891, 19.279], [2.221, 8.879, 21.564], [5.202, 3.776, 16.605], [8.988, 0.302, 18.68], [5.463, 8.788, 14.576], [8.402, 8.346, 18.392], [0.743, 2.122, 17.42], [2.184, 5.036, 16.525], [3.72, -0.1, 19.237], [3.908, 7.311, 18.587], [4.914, 1.558, 19.314], [1.107, 0.129, 21.853], [8.945, 1.879, 22.954], [10.24, 3.634, 23.322], [10.194, 1.886, 21.368], [5.938, 6.578, 15.906], [7.799, 7.128, 23.378], [1.108, 7.129, 21.85], [8.944, 8.878, 22.953], [2.548, 7.127, 23.376], [10.192, 8.888, 21.366], [10.192, 5.388, 21.367], [4.994, 8.86, 19.275], [0.431, 7.516, 14.768], [8.206, 8.757, 15.827], [4.88, 1.655, 15.969], [2.221, 5.377, 21.564], [10.27, 9.249, 15.321], [6.358, 7.129, 21.852], [3.779, 0.079, 16.275], [6.358, 0.128, 21.852], [4.724, 0.72, 13.854], [7.471, 5.378, 21.566], [10.24, 7.134, 23.323], [6.122, 7.236, 19.841], [3.694, 1.878, 22.954], [4.943, 1.884, 21.37], [4.989, 3.633, 23.325], [4.989, 0.13, 23.324], [4.942, 5.387, 21.368], [6.903, 10.224, 13.825], [6.227, 1.579, 17.758], [5.863, 3.558, 19.603], [9.872, 5.624, 14.543], [3.677, 2.85, 14.794], [6.65, 0.646, 15.637], [3.562, 7.74, 15.891], [-0.008, 3.511, 14.812], [4.671, 2.595, 12.756], [8.145, 5.759, 13.287], [5.807, 6.814, 12.563], [3.329, 9.587, 14.441], [3.54, 2.178, 17.896], [2.112, 0.25, 17.696], [1.612, 2.178, 14.21], [4.213, 4.984, 15.124], [2.008, 7.013, 17.578], [0.602, 8.957, 17.27], [7.795, 3.36, 15.85]]}, "notes_on_the_results": {"known_limit": "Where our DFT code holds a lanthanide's 4f shell in the core, it uses pslibrary's PAW files with an added f projector. That projector was set by agreement with VASP, so a repeat in VASP isn't wholly independent. "}, "run_times": ["melt and quench of 2 cells with the learned potential PET-MAD, 64 runs (163 atoms): 2,611 to 8,496 s each on 4 vCPUs (AMD EPYC, Intel Xeon).", "r²SCAN relaxation in our DFT code, 128 runs (163 atoms): 133 to 1,072 s each on 16 vCPUs (AMD EPYC, Intel Xeon).", "HSE06 single point in our DFT code, 4 runs (163 atoms): 507 to 1,267 s each on 16 vCPUs (AMD EPYC, Intel Xeon)."]}